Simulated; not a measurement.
{"formula": "KTlNiCl6", "space_group": "P-31c", "property": "refractive index and optical absorption", "method": {"name": "r²SCAN+U+rVV10 by independent particles, moved to HSE06's gap, without excitons, local fields, phonons or spin–orbit coupling", "program": "dft", "known_error": "We have no test on magnets, and in our tests on 54 other crystals with direct gaps over 1.2 eV, it missed the refractive index measured below the gap by 3% on average."}, "notes": ["In a magnet one shift for all transitions is crude, and those within an ion's own shell, which colour many such crystals, are missing. If p, d or f levels of Tl form a band edge, spin–orbit coupling mixes them, which can brighten a weak or forbidden transition, though not one that parity forbids, and can shrink the spread between polarisations.", "The onsets share the error of HSE06's gap. In our tests on 44 magnetic insulators of 3d metals, HSE06 missed the measured gap, mostly an edge of absorption, by 0.7 eV on average, and was usually too wide.", "The remaining notes are on the crystal's structure and ground state.", "In our tests on five chlorides and bromides, the gap in r²SCAN with a U was up to 1.5 eV too narrow.", "r²SCAN+U+rVV10 can choose the wrong magnetic order, or give one to a crystal that really has none."], "caution": "The crystal's structure or ground state is in some doubt; see the notes after the results.", "values": {"refractive_index_at_long_wavelengths": 1.82, "electronic_permittivity": 3.33, "refractive_index_at_589_nm": 1.88, "refractive_index_at_589_nm_by_polarisation": {"across c": 1.9, "along c": 1.83}, "birefringence_at_long_wavelengths": 0.054, "birefringence_at_589_nm": 0.067, "abbe_number": 20, "onset_of_direct_absorption_at_1_per_μm_eV": 3.79, "onset_above_band_gap_eV": 0.25, "onset_of_direct_absorption_at_10_per_μm_eV": 4.06, "direct_absorption_at_589_nm_per_μm": 0, "efficiency_of_an_ideal_solar_cell_0.5_μm_thick_by_direct_absorption_percent": 0.5}, "structure": {"cell": {"a": 6.488, "c": 13.462}, "sites": [["K", "2b", 0, 0, 0], ["Tl", "2c", "1/3", "2/3", 0.25], ["Ni", "2d", "2/3", "1/3", 0.25], ["Cl", "12i", 0.0219, 0.3779, 0.6441]], "relaxed_in": "r²SCAN+U+rVV10 (U = 2.4 eV on Ni)", "starting_structure": "a calculated one from the Alexandria database"}, "ground_state": {"method": "r²SCAN+U+rVV10", "program": "dft", "energy_above_hull_meV_per_atom": 15, "magnetic_order": "ferromagnetic", "kind_of_order_is_decided_in_this_method": false}, "notes_on_the_results": {"notes": ["Every transition is moved up by 0.81 eV, which makes the least direct gap 3.53 eV, as in HSE06. That is also its band gap.", "The transition across r²SCAN+U+rVV10's least direct gap, at Γ, is weak: its Kane energy 2|p|²/m is 0.01 eV, as a mean over polarisations (0.02 across c and 0.00 along c). That is summed over the 2 transitions within about 0.03 eV of the lowest. The first transition at that point whose mean Kane energy is 1 eV or more lies 0.29 eV higher.", "Some polarisation reaches 1 per μm at 3.77 eV, and at 3.87 eV all of them do, a spread of 0.10 eV. By axis, it is first reached at 3.77 eV across c and 3.87 eV along c.", "Up to 11 eV, the mean ε₂, smoothed by 0.1 eV, has 6 peaks, of which the lowest in energy and the most prominent are 1.8 at 4.3 eV, 3.4 at 5.4 eV, 2.8 at 6.6 eV and 4.6 at 9.1 eV.", "The remaining notes are on the crystal's structure and ground state.", "The magnetic order is undecided, since the lowest states are too close to rank with confidence."]}, "run_times": {"this_property": ["HSE06 single point with band energies (18 atoms, 32 k-points, bands at 3 k-points, spin-polarised): 2.4 min on 16 vCPUs (Intel Xeon).", "r²SCAN+U+rVV10 single point with independent-particle optics (18 atoms, 108 k-points, 182 bands, k·p interpolation between the k-points, spin-polarised): 2.0 min on 16 vCPUs (Intel Xeon).", "r²SCAN+U+rVV10 single point with independent-particle optics (18 atoms, 108 k-points, 1 k-point for the optics, 48 empty bands, spin-polarised): 83 s on 16 vCPUs (Intel Xeon).", "Together these used 92 vCPU-minutes."]}}